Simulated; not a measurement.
{"formula": "MgSiP2", "space_group": "I-42d", "property": "relaxed structure and ground state", "method": {"name": "optB86b-vdW", "program": "VASP 6.6.1", "in_general": "The crystal is relaxed with density functional theory in VASP, a plane-wave PAW code, using optB86b-vdW, a nonlocal van der Waals functional, with spin. DFT starts from a learned potential's guess (PET-MAD or PET-OMat) where that lies near the starting structure, and from the starting structure too where the guess goes far. A few collinear magnetic orders are tried wherever a moment survives, and the relaxation keeps the starting symmetry unless such an order lowers it. All this is at 0 K, for perfectly ordered crystals, without zero-point energy, spin–orbit coupling or a Hubbard U. VASP gives the energies, forces and stresses, and our own optimiser moves the atoms and the cell, with the stress corrected for the finite cutoff."}, "values": {"volume_Å3_per_atom": 20.95, "density_g_per_cm3": 2.27, "formation_energy_eV_per_atom": -0.449, "band_gap_eV": 1.34, "least_direct_gap_eV": 1.34, "magnetic_order": "none"}, "structure": {"cell": {"a": 5.735, "c": 10.194}, "sites": [["Mg", "4a", 0, 0, 0], ["Si", "4b", 0, 0, 0.5], ["P", "8d", 0.2909, 0.25, 0.125]], "relaxed_in": "optB86b-vdW", "starting_structure": "a calculated one from the Open Quantum Materials Database", "before_relaxation": {"space_group": "I-42d", "cell": {"a": 5.737, "c": 10.253}, "sites": [["Mg", "4a", 0, 0, 0], ["Si", "4b", 0, 0, 0.5], ["P", "8d", 0.2911, 0.25, 0.125]]}}, "notes_on_the_results": {"notes": ["Relaxed MgSiP₂: space group I-42d, 8 atoms in the primitive cell, 20.95 Å³ per atom, 2.27 g/cm³", "Neighbours: Mg has 4 P at 2.54 Å [MgP₄ tetrahedron, angles 105 to 120°]. Si has 4 P at 2.26 Å [SiP₄ tetrahedron]. P has 2 Si at 2.26 Å (116° apart) and 2 Mg at 2.54 Å. The shortest Mg–Mg distance is 3.84 Å, Mg–Si 3.84 Å and Si–Si 3.84 Å.", "Formation energy: −0.449 eV per atom, from hcp Mg (space group P6_3/mmc), Si (space group Fd-3m) and black P (space group Cmce; measured enthalpies start from red P or else from white P, which lies higher).", "Magnetism: no moments survive from a start with parallel spins.", "Band gap (optB86b-vdW): 1.34 eV, direct, at Γ."]}, "run_times": {"this_calculation": ["VASP, optB86b-vdW single point, 2 runs (8 atoms): 23 s (32 k-points, spin-polarised, light settings) and 40 s (147 k-points) on 16 vCPUs (AMD EPYC).", "The learned potential PET-OMat, finite-difference Hessian to precondition DFT's relaxation (8 atoms): 13 s on 4 vCPUs (AMD EPYC).", "VASP, optB86b-vdW relaxation (8 atoms, 32 k-points, 3 steps): 85 s on 16 vCPUs (AMD EPYC).", "VASP, optB86b-vdW single point with band energies (8 atoms, 75 k-points, bands at 62 k-points): 52 s on 16 vCPUs (AMD EPYC).", "Together these used 54 vCPU-minutes."]}}